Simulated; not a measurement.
{"series": "Ions by the loss of NMe2 from M(NtBu)(NMe2), in the gas", "what_changes": "the central atom, M", "about": "These values are gathered from the members' own records, and the series may have further members that aren't given here. A pair of members is compared in the methods that have both. The methods disagree on it if two put it in opposite orders, each by more than any stated margin, and it's otherwise too close to tell if one is within that margin. Signs are counted likewise. A percentage is null where the mean size is within the margin. Agreement between methods doesn't show that they're right.", "quantities": [{"quantity": "the threshold at 0 K of dissociative attachment, with the electron on what is lost, in eV", "methods_and_checks": ["A threshold is the least energy that an electron has to bring for the parts at rest, with no barrier or resonance calculated, and a negative one means that the step gives out energy. Single points in PySCF, in a triple-zeta basis with diffuse functions (quadruple zeta for CCSD(T)), on ωB97X-D3(BJ) structures, with a shared spin–orbit shift and, unless the value is vertical, zero-point energy. A member may never have been made. Each ion has the lowest form that any start reached. Other isomers weren't searched for, and may lie lower. Thresholds of attachment aren't checked against measurements."], "members": [{"member": "e⁻ + Ta(NtBu)(NMe2) → Ta(NtBu) + NMe2⁻", "ωB97M-V": 3.2, "PBE0-D3(BJ)": 3.29, "r²SCAN-D4": 3.35, "B2GP-PLYP-D3(BJ)": 3.39}, {"member": "e⁻ + Mo(NtBu)(NMe2) → Mo(NtBu) + NMe2⁻", "note": "The methods disagree on the spin of Mo(NtBu): the quintet is lower in PBE0-D3(BJ) and r²SCAN-D4, by up to 0.35 eV. The relaxed Mo(NtBu) is taken as the triplet in every method. In the reference determinant of B2GP-PLYP-D3(BJ), Mo(NtBu) is a mixture of spins (⟨S²⟩ is 2.52, against 2.00 for a pure triplet), which makes B2GP-PLYP-D3(BJ) less sure.", "ωB97M-V": 2.98, "PBE0-D3(BJ)": 3.31, "r²SCAN-D4": 3.41, "B2GP-PLYP-D3(BJ)": 3.21}, {"member": "e⁻ + W(NtBu)(NMe2) → W(NtBu) + NMe2⁻", "note": "The doublet of W(NtBu)(NMe2) lies too close to its quartet to be sure of its spin. In the reference determinant of B2GP-PLYP-D3(BJ), W(NtBu) is a mixture of spins (⟨S²⟩ is 2.31, against 2.00 for a pure triplet), which makes B2GP-PLYP-D3(BJ) less sure.", "ωB97M-V": 2.88, "PBE0-D3(BJ)": 3.16, "r²SCAN-D4": 3.26, "B2GP-PLYP-D3(BJ)": 3.05}], "agreement": {"margin": 0.05, "all methods": {"on_each_member's_sign": {"agree": 3, "disagree": 0}, "on_each_pair's_order": {"agree": 2, "disagree": 1}}, "PBE0-D3(BJ) against ωB97M-V": {"on_each_member's_sign": {"agree": 3, "disagree": 0}, "on_each_pair's_order": {"agree": 2, "disagree": 0, "too_close_to_tell": 1}, "mean_difference": 0.233, "mean_absolute_difference_as_percent_of_the_mean_size": 7.7, "mean_absolute_difference_in_changes_between_members_as_percent_of_their_mean_size": 75.0}, "r²SCAN-D4 against ωB97M-V": {"on_each_member's_sign": {"agree": 3, "disagree": 0}, "on_each_pair's_order": {"agree": 2, "disagree": 1}, "mean_difference": 0.32, "mean_absolute_difference_as_percent_of_the_mean_size": 10.6, "mean_absolute_difference_in_changes_between_members_as_percent_of_their_mean_size": 87.5}, "B2GP-PLYP-D3(BJ) against ωB97M-V": {"on_each_member's_sign": {"agree": 3, "disagree": 0}, "on_each_pair's_order": {"agree": 3, "disagree": 0}, "mean_difference": 0.197, "mean_absolute_difference_as_percent_of_the_mean_size": 6.5, "mean_absolute_difference_in_changes_between_members_as_percent_of_their_mean_size": 18.8}}}, {"quantity": "the threshold at 0 K of dissociative ionisation, in eV", "methods_and_checks": ["A threshold is the least energy that an electron has to bring for the parts at rest, with no barrier or resonance calculated, and a negative one means that the step gives out energy. Single points in PySCF, in a triple-zeta basis with diffuse functions (quadruple zeta for CCSD(T)), on ωB97X-D3(BJ) structures, with a shared spin–orbit shift and, unless the value is vertical, zero-point energy. A member may never have been made. Each ion has the lowest form that any start reached. Other isomers weren't searched for, and may lie lower. The check that follows covers only the members that are marked as within it. On 16 measured thresholds of dissociative ionisation (of halomethanes, three hydrides and three carbonyls), ωB97M-V is off by a mean of 0.25 eV (2.1%), which passes the limit of 3% that was set beforehand, as do its trends."], "members": [{"member": "e⁻ + Ta(NtBu)(NMe2) → Ta(NtBu)⁺ + NMe2 + 2 e⁻", "note": "The methods disagree on the spin of Ta(NtBu)⁺: the triplet is lower in PBE0-D3(BJ) and r²SCAN-D4, by up to 0.06 eV. The relaxed Ta(NtBu)⁺ is taken as the singlet in every method. In ωB97M-V, Ta(NtBu)⁺ is a mixture of spins (⟨S²⟩ is 0.63, against 0.00 for a pure singlet), and no energy is corrected for that.", "ωB97M-V": 10.55, "PBE0-D3(BJ)": 10.43, "r²SCAN-D4": 10.39, "B2GP-PLYP-D3(BJ)": 10.63}, {"member": "e⁻ + Mo(NtBu)(NMe2) → Mo(NtBu)⁺ + NMe2 + 2 e⁻", "note": "In the reference determinant of B2GP-PLYP-D3(BJ), Mo(NtBu)⁺ is a mixture of spins (⟨S²⟩ is 4.16, against 3.75 for a pure quartet), which makes B2GP-PLYP-D3(BJ) less sure.", "ωB97M-V": 9.44, "PBE0-D3(BJ)": 9.37, "r²SCAN-D4": 9.33, "B2GP-PLYP-D3(BJ)": 9.68}, {"member": "e⁻ + W(NtBu)(NMe2) → W(NtBu)⁺ + NMe2 + 2 e⁻", "note": "The doublet of W(NtBu)(NMe2) lies too close to its quartet to be sure of its spin.", "ωB97M-V": 10.08, "PBE0-D3(BJ)": 9.92, "r²SCAN-D4": 9.88, "B2GP-PLYP-D3(BJ)": 10.12}], "agreement": {"margin": 0.05, "all methods": {"on_each_member's_sign": {"agree": 3, "disagree": 0}, "on_each_pair's_order": {"agree": 3, "disagree": 0}}, "PBE0-D3(BJ) against ωB97M-V": {"on_each_member's_sign": {"agree": 3, "disagree": 0}, "on_each_pair's_order": {"agree": 3, "disagree": 0}, "mean_difference": -0.117, "mean_absolute_difference_as_percent_of_the_mean_size": 1.2, "mean_absolute_difference_in_changes_between_members_as_percent_of_their_mean_size": 8.1}, "r²SCAN-D4 against ωB97M-V": {"on_each_member's_sign": {"agree": 3, "disagree": 0}, "on_each_pair's_order": {"agree": 3, "disagree": 0}, "mean_difference": -0.157, "mean_absolute_difference_as_percent_of_the_mean_size": 1.6, "mean_absolute_difference_in_changes_between_members_as_percent_of_their_mean_size": 8.1}, "B2GP-PLYP-D3(BJ) against ωB97M-V": {"on_each_member's_sign": {"agree": 3, "disagree": 0}, "on_each_pair's_order": {"agree": 3, "disagree": 0}, "mean_difference": 0.12, "mean_absolute_difference_as_percent_of_the_mean_size": 1.2, "mean_absolute_difference_in_changes_between_members_as_percent_of_their_mean_size": 18.0}}}, {"quantity": "the threshold at 0 K of dissociative attachment, with the electron on what remains, in eV", "methods_and_checks": ["A threshold is the least energy that an electron has to bring for the parts at rest, with no barrier or resonance calculated, and a negative one means that the step gives out energy. Single points in PySCF, in a triple-zeta basis with diffuse functions (quadruple zeta for CCSD(T)), on ωB97X-D3(BJ) structures, with a shared spin–orbit shift and, unless the value is vertical, zero-point energy. A member may never have been made. Each ion has the lowest form that any start reached. Other isomers weren't searched for, and may lie lower. Thresholds of attachment aren't checked against measurements."], "members": [{"member": "e⁻ + Ta(NtBu)(NMe2) → Ta(NtBu)⁻ + NMe2", "note": "In the reference determinant of B2GP-PLYP-D3(BJ), Ta(NtBu)⁻ is a mixture of spins (⟨S²⟩ is 2.39, against 2.00 for a pure triplet), which makes B2GP-PLYP-D3(BJ) less sure.", "ωB97M-V": 3.25, "PBE0-D3(BJ)": 3.14, "r²SCAN-D4": 3.12, "B2GP-PLYP-D3(BJ)": 3.63}, {"member": "e⁻ + Mo(NtBu)(NMe2) → Mo(NtBu)⁻ + NMe2", "note": "In the reference determinant of B2GP-PLYP-D3(BJ), Mo(NtBu)⁻ is a mixture of spins (⟨S²⟩ is 4.26, against 3.75 for a pure quartet), which makes B2GP-PLYP-D3(BJ) less sure.", "ωB97M-V": 2.65, "PBE0-D3(BJ)": 2.85, "r²SCAN-D4": 2.79, "B2GP-PLYP-D3(BJ)": 3.05}, {"member": "e⁻ + W(NtBu)(NMe2) → W(NtBu)⁻ + NMe2", "note": "The doublet of W(NtBu)(NMe2) lies too close to its quartet to be sure of its spin.", "ωB97M-V": 2.77, "PBE0-D3(BJ)": 2.96, "r²SCAN-D4": 2.94, "B2GP-PLYP-D3(BJ)": 3.06}], "agreement": {"margin": 0.05, "all methods": {"on_each_member's_sign": {"agree": 3, "disagree": 0}, "on_each_pair's_order": {"agree": 2, "disagree": 0, "too_close_to_tell": 1}}, "PBE0-D3(BJ) against ωB97M-V": {"on_each_member's_sign": {"agree": 3, "disagree": 0}, "on_each_pair's_order": {"agree": 3, "disagree": 0}, "mean_difference": 0.0933, "mean_absolute_difference_as_percent_of_the_mean_size": 5.8, "mean_absolute_difference_in_changes_between_members_as_percent_of_their_mean_size": 51.7}, "r²SCAN-D4 against ωB97M-V": {"on_each_member's_sign": {"agree": 3, "disagree": 0}, "on_each_pair's_order": {"agree": 3, "disagree": 0}, "mean_difference": 0.06, "mean_absolute_difference_as_percent_of_the_mean_size": 5.1, "mean_absolute_difference_in_changes_between_members_as_percent_of_their_mean_size": 50.0}, "B2GP-PLYP-D3(BJ) against ωB97M-V": {"on_each_member's_sign": {"agree": 3, "disagree": 0}, "on_each_pair's_order": {"agree": 2, "disagree": 0, "too_close_to_tell": 1}, "mean_difference": 0.357, "mean_absolute_difference_as_percent_of_the_mean_size": 12.3, "mean_absolute_difference_in_changes_between_members_as_percent_of_their_mean_size": 18.3}}}]}